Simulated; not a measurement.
{"subject": "Segregation of Nb to the coincidence interface of Cu(111) with β-Si3N4(0001)", "series": ["Guests at the coincidence interface of Cu(111) with β-Si3N4(0001), in which the guest changes", "Nb at the interfaces of Cu (fcc), in which the other material or the faces that meet changes"], "method": "Plane-wave PAW r²SCAN, at a cutoff of 510 eV, with no spin–orbit coupling, zero-point energy or entropy. The periodic cell has 116 sites and one guest for every 0.50 nm² of the interface, 7.6 Å from its images. Its size is fixed, and its second interface, whose atoms are held, is 14.0 Å away across the Cu. The learned potential PET-MAD proposed forms at the interface from 20 starts. r²SCAN relaxed 6 of those forms, mostly the likeliest to be lowest. The perfect crystal, in a cell of 108 sites, was searched likewise. The starts had the guest both on sites and in holes, and an atom that it replaces goes to the perfect crystal. A guest beside a vacancy wasn't tried, and a large one may lie lower there. Nor was it tried on the sites of the Si3N4 or inside that, where it may lie lower. Relaxations ran to 0.015 eV/Å, looser than the program's default, on 6 k-points with a Gaussian smearing of 0.25 eV. Each energy is a single point on 42 k-points, at a smearing of 0.15 eV, with a search for lower electronic states, extrapolated to no smearing. In those the program solves a few k-points and interpolates to the rest, which isn't its default, and the search's trials take a coarser mesh. The other cells' meshes are about as dense. The other methods are such single points on r²SCAN's lowest structures, scaled to their own volume of Cu: PBEsol (480 eV, lengths × 0.9964) and RPBE (480 eV, lengths × 1.0269). Neighbours are an element's atoms up to 1.25 times as far as its nearest. A segregation energy is a form's energy less that of the guest's lowest form in the perfect crystal, so a negative one means that the interface binds it. Whether the guest would dissolve or precipitate isn't tested.", "known_errors": "In our tests on 6 cases at interfaces, twice the area moved the lowest segregation energy by 0.04 eV on average (8% of the mean size, and at most 0.11 eV), and the change in the work of separation by 0.07 eV on average (8% of the mean size, and at most 0.18 eV). Harder searches on other potentials found a form over 0.05 eV lower, in the bulk or at the interface, in none of 20 random cases, and on the faces in 4 of 20. None of those tests had a compound wire or SiO2. ", "lab_check": "Too few measurements could be compared to pass or fail our segregation energies at interfaces. Against the only one, a loosely measured enthalpy at Al's interface with Al₂O₃, r²SCAN bound the guest too weakly, by 57% of the measured size.", "clean_interface": {"method": "r²SCAN", "surface_cells_of_wire_and_partner": [9, 1], "angle_between_their_shortest_lattice_vectors_deg": 0.0, "wire_strain_percent": 0, "partner_principal_strains_percent": [-0.3, -0.3], "wire_thickness_A": 14.0, "partner_thickness_A": 11.8, "wire_atoms_in_a_full_layer": 9, "wire_atoms_added_at_the_interface": -3, "wires_outer_layers": [{"atoms": 6, "spacing_from_the_partners_first_layer_A": 1.36}], "pairs_across_the_interface": {"Cu-N": {"shortest_A": 2.0, "within_2.44_A": {"pairs_per_nm2": 12.0, "mean_A": 2.01}}, "Cu-Si": {"shortest_A": 2.43, "within_2.92_A": {"pairs_per_nm2": 12.0, "mean_A": 2.51}}}, "work_of_separation_J_m2": 2.74, "parted_face": "The faces keep the interface's own arrangement or number of atoms, so they aren't both perfect.", "work_of_adhesion_against_a_perfect_face_J_m2": 2.17, "work_of_parting_one_layer_within_the_wire_J_m2": 2.68, "found_by": "learned potentials' searches over translations and the number of the wire's atoms, with the lowest forms relaxed in r²SCAN. The orientation and termination were chosen, and the interface was kept sharp."}, "in_the_perfect_crystal": [{"form": "in place of Cu", "r²SCAN": {"site_without_the_guest": {"neighbours": "12 Cu at a mean 2.53 Å", "Voronoi_volume_A3": 11.4}, "guest_to_neighbours_A": {"Cu": [2.59, 2.59, 2.59, 2.59, 2.6, 2.6, 2.6, 2.6, 2.6, 2.6, 2.6, 2.6]}, "guest_Voronoi_volume_A3": 12.4, "largest_move_of_the_host_A": 0.07, "guest_Bader_charge_e": 1.1, "guest_Hirshfeld_moment_muB": 0.0}, "PBEsol": {"guest_Hirshfeld_moment_muB": 0.0}, "RPBE": {"guest_Hirshfeld_moment_muB": 0.0}}], "at_the_interface": [{"form": "in place of Cu, 0.7 Å from the plane", "such_places_per_nm2": 6.02, "r²SCAN": {"site_without_the_guest": {"neighbours": "1 N at a mean 2.00 Å, 7 Cu at a mean 2.52 Å and 2 Si at a mean 2.69 Å", "Voronoi_volume_A3": 12.2}, "guest_to_neighbours_A": {"N": [2.01], "Cu": [2.53, 2.54, 2.57, 2.6, 2.6, 2.61, 2.62], "Si": [2.62, 2.86, 3.22]}, "guest_Voronoi_volume_A3": 13.2, "largest_move_of_the_host_A": 0.2, "guest_Bader_charge_e": 1.3, "guest_Hirshfeld_moment_muB": 0.0, "segregation_energy_eV": -0.67}, "RPBE": {"guest_Hirshfeld_moment_muB": 0.0}}, {"form": "in place of Cu, 0.2 Å from the plane", "such_places_per_nm2": 6.02, "r²SCAN": {"site_without_the_guest": {"neighbours": "1 N at a mean 2.01 Å, 7 Cu at a mean 2.57 Å and 3 Si at a mean 2.94 Å", "Voronoi_volume_A3": 12.8}, "guest_off_that_site_A": 0.74, "guest_to_neighbours_A": {"N": [2.11, 2.29, 2.44], "Cu": [2.57, 2.6, 2.67, 2.77, 2.79, 2.85, 3.0], "Si": [2.61, 2.76, 2.98]}, "guest_Voronoi_volume_A3": 12.7, "largest_move_of_the_host_A": 0.44, "guest_Bader_charge_e": 1.46, "guest_Hirshfeld_moment_muB": 0.0, "segregation_energy_eV": -0.6}}, {"form": "in place of Cu, 1.8 Å from the plane (the roomiest site)", "such_places_per_nm2": 6.02, "r²SCAN": {"site_without_the_guest": {"neighbours": "10 Cu at a mean 2.51 Å", "Voronoi_volume_A3": 13.0}, "guest_off_that_site_A": 1.05, "guest_to_neighbours_A": {"N": [2.39], "Cu": [2.55, 2.58, 2.62, 2.65, 2.71, 2.81, 2.89, 3.01], "Si": [2.78, 3.04]}, "guest_Voronoi_volume_A3": 15.0, "largest_move_of_the_host_A": 0.51, "guest_Bader_charge_e": 1.22, "guest_Hirshfeld_moment_muB": 0.61, "segregation_energy_eV": -0.24}}, {"form": "interstitial, 1.3 Å from the plane, towards the Si3N4", "such_places_per_nm2": 2.01, "r²SCAN": {"nearest_site_of_the_clean_cell_A": 2.45, "guest_to_neighbours_A": {"N": [2.38, 2.38, 2.38, 2.45, 2.45, 2.45], "Cu": [2.63, 2.63, 2.63], "Si": [2.77, 2.77, 2.77, 2.85, 2.85, 2.85]}, "guest_Voronoi_volume_A3": 12.8, "largest_move_of_the_host_A": 0.22, "guest_Bader_charge_e": 1.48, "guest_Hirshfeld_moment_muB": 0.9, "segregation_energy_eV": -0.16}}, {"form": "in place of Cu, 2.7 Å from the plane", "such_places_per_nm2": 6.02, "r²SCAN": {"site_without_the_guest": {"neighbours": "11 Cu at a mean 2.53 Å", "Voronoi_volume_A3": 12.3}, "guest_to_neighbours_A": {"Cu": [2.46, 2.52, 2.54, 2.56, 2.6, 2.63, 2.64, 2.65, 2.67, 2.69, 2.69]}, "guest_Voronoi_volume_A3": 13.3, "largest_move_of_the_host_A": 0.24, "guest_Bader_charge_e": 1.1, "guest_Hirshfeld_moment_muB": 0.0, "segregation_energy_eV": -0.11}}, {"form": "in place of Cu, 2.7 Å from the plane (the tightest site)", "such_places_per_nm2": 6.02, "r²SCAN": {"site_without_the_guest": {"neighbours": "12 Cu at a mean 2.53 Å", "Voronoi_volume_A3": 11.4}, "guest_to_neighbours_A": {"Cu": [2.54, 2.55, 2.56, 2.56, 2.56, 2.57, 2.57, 2.58, 2.6, 2.6, 2.61, 2.64]}, "guest_Voronoi_volume_A3": 12.1, "largest_move_of_the_host_A": 0.15, "guest_Bader_charge_e": 1.06, "guest_Hirshfeld_moment_muB": 0.0, "segregation_energy_eV": 0.21}}], "lowest_form": {"segregation_energy_eV": {"r²SCAN": -0.67, "RPBE": -0.76}, "agreement": "The methods agree on the sign. In r²SCAN and RPBE the interface binds the guest. They span 0.09 eV, or 12% of the largest."}, "cohesion": {"method": "The cell is parted between its two materials by 13 Å of vacuum, with a dipole correction, and relaxed. The change in the work of separation is the guest's energy on the faces less that in its lowest form at the interface (Rice and Wang's measure), so a positive one strengthens it and a negative one embrittles it. This is ideal brittle parting, with no plasticity, and it matters only as far as the guest gathers there. r²SCAN relaxed 7 of the potential's forms on the faces. Some places that would also draw an added Cu atom out of the perfect crystal aren't counted for an added guest. The two materials stay joined at the cell's second interface.", "lab_check": "This sort missed its lab check, of the sign of a guest's effect on adhesion. With the guest in the lowest form that counted on either face, r²SCAN (in some cases r²SCAN+rVV10) had the right sign in 12 of 13 cases where it lowers a measured adhesion, and in 6 of 11 where it raises one (3 of 11 before we found values on oxides' faces unsound, and stopped counting them). With the guest kept on the wire's face those were 9 of 13 and 9 of 11. Most of the measurements are loose, and a bare face can be far more reactive than a real one.", "doubts": ["Some of these results are doubtful; see the notes after them."], "with_the_guest_on_the_face_of_the_wire": {"form": "in place of Cu, 1.6 Å beneath the outermost plane of the face of Cu", "r²SCAN": {"site_without_the_guest": {"neighbours": "11 Cu at a mean 2.52 Å", "Voronoi_volume_A3": 12.2}, "guest_off_that_site_A": 0.36, "guest_to_neighbours_A": {"Cu": [2.5, 2.5, 2.54, 2.55, 2.57, 2.58, 2.65, 2.65, 2.8, 2.81, 2.82]}, "guest_Voronoi_volume_A3": 14.2, "largest_move_of_the_host_A": 0.31, "guest_Bader_charge_e": 1.11, "guest_Hirshfeld_moment_muB": 0.0, "change_in_work_function_eV": 0.02, "segregation_energy_eV": -0.04}, "PBEsol": {"guest_Hirshfeld_moment_muB": 0.0}, "RPBE": {"guest_Hirshfeld_moment_muB": 0.0}, "change_in_work_of_separation_eV_per_guest": {"r²SCAN": 0.63, "RPBE": 0.82}, "at_this_coverage": {"r²SCAN": {"J_m2": 0.2, "percent_of_the_clean_work": 7.4}}, "agreement": "The methods agree on the sign. In r²SCAN and RPBE it raises the work of this parting, which isn't the easiest. They span 0.19 eV, or 23% of the largest."}, "with_the_guest_on_the_face_of_the_other_material": {"form": "added, 0.5 Å beyond the outermost plane of the face of Si3N4", "r²SCAN": {"guest_to_neighbours_A": {"N": [2.0, 2.2, 2.24], "Si": [2.54, 2.56]}, "largest_move_of_the_host_A": 0.52, "guest_Bader_charge_e": 1.65, "guest_Hirshfeld_moment_muB": 1.03, "change_in_work_function_eV": -0.6}, "PBEsol": {"guest_Hirshfeld_moment_muB": 0.94}, "RPBE": {"guest_Hirshfeld_moment_muB": 1.02}, "at_this_coverage": {"r²SCAN": {"J_m2": -0.3, "percent_of_the_clean_work": -10.8}}}, "notes_on_the_results": {"doubts": ["The clean Cu parts more easily within itself, so this isn't where the joint would break, and its own atoms may also gain by staying on the other face.", "So its faces are metastable, and the value of a guest that disturbs them is unsure by up to about 0.7 eV.", "The bare Si3N4 is rough and soft. "]}}, "structure": {"about": "The lowest form at the interface, relaxed in r²SCAN, in Å, from the guest outwards. The interface is normal to z.", "cell": [[7.585, 0.0, 0.0], [-3.792, 6.569, 0.0], [0.0, 0.0, 25.863]], "atoms": "Nb 0.00 0.00 0.00; N -0.14 1.32 1.51; Cu -1.27 0.82 -2.03; Cu 2.52 0.24 0.04; Cu 0.07 -1.46 -2.12; Cu 1.45 -2.15 0.02; Cu -2.60 -0.05 0.03; Cu 1.31 0.85 -2.08; Cu -1.17 2.34 0.03; Si -1.26 -1.78 1.46; Si 1.54 1.94 1.44; N 0.17 -2.79 1.46; Si -1.01 0.83 2.95; N -1.20 -0.89 2.98; Cu -2.44 -1.39 -2.04; Cu 2.59 -1.35 -1.97; Cu 0.04 3.02 -2.02; N 2.26 1.46 2.95; N 3.69 -0.56 1.47; N -2.58 1.52 2.82; Si 3.39 -2.28 1.43; Cu -1.22 -0.65 -4.10; Cu -3.75 0.84 -2.02; Cu 1.31 -0.66 -4.10; Cu 0.02 1.53 -4.09; Cu -2.48 2.98 -2.04; Cu -3.84 2.37 0.02; N -0.15 1.27 4.38; N 2.61 -2.66 2.95; Si -3.93 0.44 2.89; Si -1.18 -1.85 4.40; Si 1.43 1.97 4.38; Cu 0.05 -2.87 -4.14; Cu -2.50 1.53 -4.13; Cu 2.58 1.53 -4.12; Si -2.78 3.25 2.89; N 0.23 -2.86 4.37; Cu 2.56 -2.84 -4.08; Cu 3.83 -0.65 -4.06; N 3.63 -0.48 4.37; N 5.02 -2.92 1.34; Si -0.97 0.81 5.84; Si 3.45 -2.20 4.38; N -1.15 -0.91 5.85; Cu 0.03 0.06 -6.14; Cu -5.01 3.00 -2.08; N 2.24 1.48 5.83; N -2.55 1.50 5.81; Cu -1.25 -2.13 -6.14; Cu 1.30 -2.12 -6.15; Cu -2.50 0.05 -6.15; Cu 2.56 0.06 -6.14; Cu 1.29 2.26 -6.14; Cu -1.23 2.26 -6.16; N 2.62 -2.65 5.83; Si -3.94 0.46 5.82; Cu 5.08 -2.85 -4.07; Si -2.75 3.21 5.82; N 5.03 -2.89 4.35; N -0.13 1.27 7.28; Cu 3.82 -2.13 -6.13; Cu -3.77 2.25 -6.20; Si -1.16 -1.86 7.30; Si 1.45 1.97 7.29; N 0.24 -2.87 7.28; N 3.63 -0.48 7.27; Cu 0.01 -1.41 -8.18; Cu 1.29 0.79 -8.18; Cu -1.24 0.78 -8.20; Si 3.45 -2.20 7.29; Cu 2.55 -1.41 -8.18; Cu -2.51 -1.43 -8.22; Cu 0.04 2.99 -8.23; Si -0.96 0.81 8.73; N -1.14 -0.91 8.74; Cu -3.78 0.77 -8.20; Cu -2.51 2.98 -8.21; N 2.26 1.48 8.74; N -2.54 1.49 8.74; N 5.04 -2.88 7.29; N 2.63 -2.65 8.74; Si -3.93 0.47 8.72; Si -2.74 3.21 8.72; Cu -5.06 2.98 -8.23; N -0.12 1.28 10.16; Cu 1.27 -0.69 -10.19; Cu 0.05 1.52 -10.24; Cu -1.27 -0.70 -10.25; Si -1.16 -1.85 10.22; Si 1.46 1.97 10.22; N 0.23 -2.87 10.16; Cu -0.03 -2.85 -10.23; Cu -2.52 1.50 -10.22; Cu 2.53 1.51 -10.25; N 3.65 -0.49 10.16; Cu 3.79 -0.74 -10.23; Cu 2.55 -2.88 -10.26; Si 3.46 -2.21 10.22; Si -0.92 0.79 11.61; N -1.14 -0.90 11.65; N 5.05 -2.88 10.25; N 2.27 1.48 11.65; N -2.54 1.50 11.61; Cu 5.06 -2.88 -10.53; Cu 0.04 0.07 -12.20; N 2.63 -2.66 11.65; Si -3.96 0.45 11.61; Si -2.73 3.25 11.61; Cu 1.20 -2.13 -12.20; Cu 2.52 -0.02 -12.20; Cu -1.17 2.17 -12.22; Cu -2.64 -0.02 -12.22; Cu -1.25 -2.06 -12.58; Cu 1.32 2.15 -12.58; Cu -3.80 2.34 -12.22; Cu 3.69 -2.18 -12.58"}, "notes_on_the_results": {"doubts": ["In PBEsol, at the interface, there's no value. Another form or spin state lies over 0.05 eV below r²SCAN's lowest there, in that method."]}, "run_times": ["relaxations with the learned potential PET-MAD, which propose the guest's sites, 3 runs (108 to 116 atoms): 145 to 361 s each on 16 vCPUs (AMD EPYC, Intel Xeon).", "r²SCAN relaxation, 16 runs (108 to 117 atoms): 95 to 2,870 s each on 8 vCPUs (AMD EPYC, Intel Xeon).", "r²SCAN relaxation, in which at least one calculation stopped for want of memory: 355 s on 8 vCPUs (AMD EPYC).", "r²SCAN relaxation (109 atoms): 261 s on 16 vCPUs (Intel Xeon).", "r²SCAN single point, with a search for lower electronic states, in the DFT code, 3 runs (108 to 116 atoms): 29 to 62 s each on one H200.", "r²SCAN single point, with a search for lower electronic states, in the DFT code, 8 runs (108 to 117 atoms): 25 to 46 s each on one H100.", "PBEsol stresses of the perfect crystal, for its lattice, in the DFT code (1 atoms): 4 s on 16 vCPUs (AMD EPYC).", "PBEsol single point, with a search for lower electronic states, in the DFT code (108 atoms): 1,227 s on 16 vCPUs (Intel Xeon).", "PBEsol single point, with a search for lower electronic states, in the DFT code, 2 runs (108 to 116 atoms): 22 to 25 s each on one H200.", "RPBE stresses of the perfect crystal, for its lattice, in the DFT code (1 atoms): 5 s on 16 vCPUs (AMD EPYC).", "RPBE single point, with a search for lower electronic states, in the DFT code (108 atoms): 786 s on 16 vCPUs (Intel Xeon).", "RPBE single point, with a search for lower electronic states, in the DFT code, 5 runs (108 to 117 atoms): 21 to 30 s each on one H100.", "r²SCAN single point, with a search for lower electronic states, in the DFT code, 2 runs (116 atoms): 709 to 1,111 s each on 16 vCPUs (Intel Xeon).", "PBEsol single point, with a search for lower electronic states, in the DFT code, 5 runs (116 to 117 atoms): 21 to 47 s each on one H100.", "RPBE single point, with a search for lower electronic states, in the DFT code, 2 runs (116 atoms): 24 to 31 s each on one H200.", "r²SCAN relaxation, 7 runs (116 to 117 atoms): 18 to 33 s each on one H100."]}